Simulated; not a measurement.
{"formula": "Ti6FeIn2", "space_group": "Amm2", "property": "altermagnetism and spin splitting", "method": {"name": "r²SCAN", "program": "dft", "known_error": "Its classing of a given order agreed with a second analysis for all 137 antiferromagnets in our tests, so it is as sure as the calculated order and structure."}, "notes": ["These values belong to the calculated collinear order, which may well not be the real one, and another order would have others.", "The remaining notes are on the crystal's structure and ground state.", "r²SCAN puts the magnetic metals Cr, Fe and Co too low in energy beside many of their compounds, so one that has been made can seem unstable, most of all where that element is among its competing phases.", "r²SCAN can give a metal moments that are too large, or that the real one lacks, and can choose the wrong order."], "caution": "The crystal's structure or ground state is in some doubt; see the notes after the results.", "values": {"is_altermagnet": false, "largest_spin_moment_within_a_sphere_μB": 0.91}, "structure": {"cell": {"a": 3.112, "b": 13.496, "c": 7.577}, "sites": [["Ti", "2a", 0, 0, 0], ["Ti", "2b", 0.5, 0, 0.4175], ["Ti", "4d", 0, 0.1868, 0.463], ["Ti", "4e", 0.5, 0.1284, 0.7594], ["Fe", "2a", 0, 0, 0.6702], ["In", "4e", 0.5, 0.1613, 0.1453]], "relaxed_in": "r²SCAN", "starting_structure": "a calculated one from the Alexandria database"}, "ground_state": {"method": "r²SCAN", "program": "dft", "energy_above_hull_meV_per_atom": 65, "magnetic_order": "antiferromagnetic"}, "notes_on_the_results": {"notes": ["In the calculated order, spins are opposed in all of the Fe–Ti3 pairs at 2.97 Å and in all of the Fe–Fe pairs at 3.11 Å. An element's sites are numbered as they come in the structure. The real crystal's pattern can be another.", "It isn't an altermagnet, since a translation takes one spin's atoms to the other's, which makes the two spins' bands the same at every k-point. None of the orders that were searched is one.", "The remaining notes are on the crystal's structure and ground state.", "The crystal's relaxation began in space group P-62m with 9 atoms in the primitive cell, and didn't keep that symmetry.", "Against the structure on which the magnetic orders were first compared, the lowest one's relaxation strains the crystal by up to 2.0% and shifts atoms by up to 0.18 Å."]}}